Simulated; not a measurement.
{"formula": "HfZr2S6", "space_group": "C2/m", "property": "orbital make-up of the electronic states", "method": {"name": "r²SCAN+rVV10, with Löwdin's projections of the states", "program": "our DFT code", "known_error": "In our tests on 61 crystals, our DFT code and VASP agreed within 0.05 eV on a centre and 1 point on a share nine times in ten, but another choice of orbitals often changes a share by 10 to 60% of itself, and typically moves a centre by 0.1 eV, or by 0.3 for an early metal's d and 0.7 for a metal's p."}, "notes": ["Our DFT code projects the states on free atoms' orbitals, made orthogonal by Löwdin's method, and our own script averages over energy, so counts and shares are approximate.", "A shell's centre is the mean energy of the middle 80% of its filled states, over all its element's atoms, and its marks are the means around their 10% and 90% points. Its count includes its share of the bonds, so a formally empty shell has one too.", "Energies are from the valence-band top, and states are counted down to −17 eV. A shell may have gaps between its marks, so its centre is a mean and needn't be a level. Weight in a distant band can pull a mark far out, and the centre too.", "The shares of the highest filled and the lowest empty state are means over any states that are degenerate with them. Those within 0.3 eV can differ, since a flatter band nearby can outweigh that state.", "The rest of the states lies in shells that aren't named, such as most elements' outer s, or in no orbital, as between the atoms. Most metals' empty p shells aren't projected on, so their neighbours' counts and shares take in part of that weight.", "These states are calculated without spin–orbit coupling, which would split Hf 5d.", "The remaining notes are on the crystal's structure and ground state.", "The gap in r²SCAN+rVV10 is typically 20 to 30% too narrow, by our tests."], "structure": {"cell": {"a": 13.339, "b": 3.659, "c": 8.639, "beta": 104.42}, "sites": [["Hf", "2a", 0, 0, 0], ["Zr", "4i", 0.3334, 0, 0.6676], ["S", "4i", 0.0283, 0, 0.3019], ["S", "4i", 0.3045, 0, 0.3626], ["S", "4i", 0.364, 0, 0.9728]], "relaxed_in": "r²SCAN+rVV10", "starting_structure": "a calculated one from the Alexandria database"}, "values": {"filled_shells": {"Hf 5d": {"electrons_per_atom": 2.6, "centre_eV": null, "lower_mark_eV": null, "upper_mark_eV": -1.8}, "Zr 4d": {"electrons_per_atom": 2.6, "centre_eV": null, "lower_mark_eV": null, "upper_mark_eV": -1.7}, "S 3p": {"electrons_per_atom": 4.6, "centre_eV": -2.43, "lower_mark_eV": -4.0, "upper_mark_eV": -0.9}}, "shares_within_0.3_eV_of_the_valence_band_top_percent": {"S 3p": 96, "Zr 4d": 1, "Hf 5d": 1, "the rest": 2}, "shares_within_0.3_eV_of_the_conduction_band_bottom_percent": {"Zr 4d": 59, "S 3p": 19, "Hf 5d": 15, "the rest": 7}, "shares_of_the_highest_filled_state_percent": {"S 3p": 97, "the rest": 2}, "shares_of_the_lowest_empty_state_percent": {"Zr 4d": 63, "S 3p": 18, "Hf 5d": 13, "the rest": 6}}, "ground_state": {"method": "r²SCAN+rVV10", "program": "our DFT code", "energy_above_hull_meV_per_atom": 1, "magnetic_order": "none"}, "notes_on_the_results": {"notes": ["Part of Hf 5d lies far down, among the s bands, which pull its lower mark down to −11.7 eV, and can pull its centre too, which comes out at −3.86 eV, so neither is given as a value.", "Part of Zr 4d lies far down, among the s bands, which pull its lower mark down to −10.2 eV, and can pull its centre too, which comes out at −3.49 eV, so neither is given as a value."]}, "run_times": {"this_property": ["Our DFT code, r²SCAN+rVV10 single point with density of states (9 atoms, 147 k-points, 1,792-point k-mesh for the density of states): 32 s on 16 vCPUs (AMD EPYC)."]}}